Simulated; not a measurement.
{"formula": "ZnC6H2O4N2·2H2O", "space_group": "P-1", "property": "refractive index and optical absorption", "method": {"name": "r²SCAN+rVV10 by independent particles, moved to HSE06's gap, without excitons, local fields, phonons or spin–orbit coupling", "program": "dft", "known_error": "In our tests on 54 crystals with direct gaps over 1.2 eV, it missed the refractive index measured below the gap by 3% on average, while Abbe numbers were about a quarter too high, and absorption near the edge was often only half the measured."}, "notes": ["Local fields would lower the index and the absorption most for light polarised perpendicular to its chains.", "The onsets share the error of HSE06's gap. In our tests on 150 semiconductors to which it gave 1 to 4 eV, HSE06 missed the measured gap by 0.3 eV on average, and was up to about 1 eV too narrow in ionic ones.", "Coordinates of k are in the reciprocal axes of the conventional cell.", "The remaining notes are on the crystal's structure and ground state.", "The gap in r²SCAN+rVV10 is typically 20 to 30% too narrow, by our tests."], "structure": {"cell": {"a": 4.973, "b": 6.392, "c": 7.007, "alpha": 100.38, "beta": 102.99, "gamma": 112.57}, "sites": [["Zn", "1a", 0, 0, 0], ["C", "2i", 0.0938, 0.8758, 0.3796], ["C", "2i", 0.1058, 0.8575, 0.576], ["C", "2i", 0.2151, 0.7454, 0.247], ["O", "2i", 0.1916, 0.7724, 0.0697], ["O", "2i", 0.3351, 0.6288, 0.3233], ["O", "2i", 0.4365, 0.287, 0.1323], ["N", "2i", 0.0132, 0.9832, 0.695], ["H", "2i", 0.1978, 0.7459, 0.6371], ["H", "2i", 0.4274, 0.436, 0.1912], ["H", "2i", 0.4182, 0.6934, 0.9452]], "relaxed_in": "r²SCAN+rVV10", "starting_structure": "a measured one from the Crystallography Open Database"}, "values": {"refractive_index_at_long_wavelengths": 1.75, "electronic_permittivity": 3.06, "refractive_index_at_589_nm": 1.79, "refractive_index_at_589_nm_by_polarisation": {"at 52° from a": 1.5, "at 16° from c": 1.87, "at 36° from b": 1.96}, "birefringence_at_long_wavelengths": 0.409, "birefringence_at_589_nm": 0.453, "abbe_number": 27, "onset_of_direct_absorption_at_1_per_μm_eV": 4.06, "onset_above_band_gap_eV": 0.46, "onset_of_direct_absorption_at_10_per_μm_eV": 4.86, "direct_absorption_at_589_nm_per_μm": 0, "efficiency_of_an_ideal_solar_cell_0.5_μm_thick_by_direct_absorption_percent": 0.0}, "ground_state": {"method": "r²SCAN+rVV10", "program": "dft", "energy_above_hull_meV_per_atom": 150, "magnetic_order": "none"}, "notes_on_the_results": {"notes": ["Every transition is moved up by 1.34 eV, which makes the least direct gap 3.80 eV, as in HSE06. The band gap in HSE06 is 3.61 eV, and without phonons nothing is absorbed between the two.", "The transition across r²SCAN+rVV10's least direct gap, at the zone-boundary point k = (0.5, −0.5, 0), is forbidden or nearly so: its Kane energy 2|p|²/m is under 0.01 eV. The first transition at that point whose mean Kane energy is 1 eV or more lies 1.17 eV higher.", "Some polarisation reaches 1 per μm at 3.99 eV, and at 4.45 eV all of them do, a spread of 0.47 eV. The first polarisation lies at 59° from a and the last at 23° from c, 80° apart.", "Up to 11 eV, the mean ε₂, smoothed, has peaks of 3.8 at 5.2 eV, 2.3 at 6.4 eV, 2.8 at 8.0 eV and 2.2 at 9.7 eV.", "The remaining notes are on the crystal's structure and ground state.", "Its volume ends 6% smaller than in the measured structure from which it began. The calculation leaves out thermal and zero-point expansion."]}, "run_times": {"this_property": ["HSE06 single point with band energies (21 atoms, 60 k-points, bands at 7 k-points): 24 s on 16 vCPUs (AMD EPYC).", "r²SCAN+rVV10 single point with independent-particle optics, 2 runs (21 atoms, 100 k-points): 13 s (1 k-point for the optics, 28 empty bands) and 84 s (49 empty bands) on 16 vCPUs.", "Together these used 32 vCPU-minutes."]}}